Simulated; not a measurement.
{"formula": "MgZn(SO4)2", "space_group": "P2_1/c", "property": "electronic permittivity and Born charges", "method": {"name": "HSE06 perturbation theory, with the ions held, on the structure from r²SCAN", "program": "dft", "known_error": "In our tests of HSE06 on 19 crystals without moments, the electronic permittivity was typically 2% from the measured one, and at worst 35% too low."}, "notes": ["The indices and the reflectance, at normal incidence, hold well below the gap and above the vibrations, and the polarisability is by Clausius and Mossotti's relation. A single permittivity is a mean over directions, and the single index and the reflectance follow from the mean electronic permittivity. The principal indices are listed lowest first, and the birefringence is their spread.", "Tensors have x along a and y in the plane of a and b, and a Born tensor is that of the atom at its site's listed position, with a row for each direction of the field. An element's sites are numbered in the structure's order.", "The remaining notes are on the crystal's structure and ground state.", "The gap in r²SCAN is typically 20 to 30% too narrow, by our tests."], "caution": "Some of these results are doubtful; see the notes after them.", "values": {"electronic_permittivity": 2.59, "refractive_index": 1.61, "principal_refractive_indices": [1.601, 1.612, 1.614], "birefringence": 0.013, "reflectance_below_the_gap": 0.054, "electronic_polarisability_Å3_per_formula_unit": 11.3, "electronic_permittivity_tensor": [[2.6, 0, -0.01], [0, 2.6, 0], [-0.01, 0, 2.57]], "born_charges_e": [{"site": "Mg", "mean": 2.33, "tensor": [[2.33, 0.02, -0.26], [-0.04, 2.34, 0.19], [0.21, -0.2, 2.3]]}, {"site": "Zn", "mean": 2.51, "tensor": [[2.51, -0.09, 0.23], [-0.2, 2.55, -0.3], [-0.27, 0.09, 2.46]]}, {"site": "S", "mean": 3.76, "tensor": [[3.85, -0.19, -0.26], [0.17, 3.86, 0.06], [0.08, 0.21, 3.58]]}, {"site": "O1", "mean": -1.58, "tensor": [[-2.31, -0.59, 0.04], [-0.66, -1.22, -0.03], [-0.04, -0.04, -1.21]]}, {"site": "O2", "mean": -1.51, "tensor": [[-1.52, 0.44, 0.69], [0.4, -1.25, -0.46], [0.59, -0.44, -1.77]]}, {"site": "O3", "mean": -1.65, "tensor": [[-0.94, -0.1, 0.06], [0.08, -2.68, 0.06], [-0.02, 0.18, -1.31]]}, {"site": "O4", "mean": -1.44, "tensor": [[-1.5, -0.34, -0.51], [-0.28, -1.16, -0.29], [-0.58, -0.32, -1.67]]}]}, "structure": {"cell": {"a": 4.77, "b": 8.606, "c": 8.081, "beta": 124.26}, "sites": [["Mg", "2a", 0, 0, 0], ["Zn", "2d", 0.5, 0, 0.5], ["S", "4e", 0.2817, 0.1784, 0.7535], ["O", "4e", -0.0063, 0.1248, 0.7611], ["O", "4e", 0.2334, 0.1218, 0.5674], ["O", "4e", 0.2898, 0.1473, 0.2461], ["O", "4e", 0.399, 0.6276, 0.5671]], "relaxed_in": "r²SCAN", "starting_structure": "a guess, made by putting other elements into another crystal's structure, and relaxing or resizing it with learned potentials"}, "ground_state": {"method": "r²SCAN", "program": "dft", "energy_above_hull_meV_per_atom": 2, "magnetic_order": "none"}, "notes_on_the_results": {"notes": ["The structure's stability wasn't tested in HSE06. In r²SCAN a vibration at Γ is imaginary, at 45i cm⁻¹."]}, "run_times": {"this_property": ["HSE06 single point (24 atoms, 12 k-points): 14 s on 16 vCPUs (Intel Xeon).", "HSE06 DFPT permittivity and Born charges with their ground state (24 atoms, 12 k-points, further k-points of its own for the field's response): 79 s on 16 vCPUs (Intel Xeon).", "Together these used 25 vCPU-minutes."]}}